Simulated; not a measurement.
{"formula": "Tl3Pu2Br8", "space_group": "C2/m", "property": "relaxed structure and formation energy", "method": {"name": "r²SCAN+rVV10", "program": "dft", "known_error": "On compounds of Pa to Cm in our tests, with or without rVV10, it missed over 50 measured formation enthalpies by 0.07 to 0.08 eV per atom and 147 volumes by 2.2% on average."}, "notes": ["A learned potential took the relaxation's first steps, and DFT finished it. No distortion of lower symmetry was looked for, except any that an order of spins or orbitals brings, so the crystal may be unstable against one.", "The values with spin–orbit coupling rest on a further run, with no atom moved and the spins started along c. All the others leave it out. With Pa to Cm we haven't tested the coupling's effect on the formation energy against measurement, and it can differ much between functionals and between programs.", "The hull is built from a list of measured and predicted phases of these elements, in the same method. Most of those were relaxed by a learned potential and then loosely by DFT, which in a few left the potential's cell as it was.", "In our tests the cohesive energies of Th to Cm missed by up to 1 eV per atom.", "Without spin–orbit coupling, which lowers free atoms of Tl, Pb, Bi and Po, the cohesive energy is too high.", "The density takes Pu's mass number as 244.", "A label such as Tl1 counts that element's sites, in the structure's order.", "Our list of phases has no other structure of this formula, so none was compared.", "A partly filled 5f shell has several states in r²SCAN, and a calculation can end in one that is up to 0.1 eV per atom above the lowest, with another gap and another ranking of the magnetic orders. In our tests, r²SCAN's volumes for metals with moments on plutonium ran from 6% too small to 10% too large.", "The moments on plutonium are the spins alone, without the orbital moment, which opposes the spin and is usually as large or larger. The real moments on plutonium, and their order, may be quite different, and in many such metals they vanish. With five 5f electrons plutonium's real moment is about 1 μB at most, and with six it is zero, so a larger spin here doesn't mean a larger real moment.", "Plutonium has no stable isotope, so this crystal is radioactive.", "Without a U, r²SCAN+rVV10 can turn an insulating oxide or halide with moments into a metal.", "r²SCAN+rVV10 can give a metal moments that are too large, or that the real one lacks, and can choose the wrong order."], "caution": "Some of these results are doubtful; see the notes after them.", "values": {"formation_energy_eV_per_atom": -1.417, "energy_above_hull_meV_per_atom": 100, "cohesive_energy_eV_per_atom": 3.44, "band_gap_eV": 0.0, "states_at_fermi_level_per_eV_per_atom": 0.39, "unenhanced_sommerfeld_coefficient_mJ_per_K2_per_mol_of_atoms": 0.92, "density_g_per_cm3": 6.16, "volume_Å3_per_atom": 36.1, "magnetic_order": "ferromagnetic", "kind_of_order_is_decided_in_this_method": false, "net_moment_μB_per_formula_unit": 11.0, "formation_energy_with_spin_orbit_eV_per_atom": -1.343, "band_gap_with_spin_orbit_eV": 0.0, "states_at_fermi_level_with_spin_orbit_per_eV_per_atom": 0.4, "dimensions_of_bonding": 3, "is_polar": false, "nearest_neighbours_Å": {"Pu–Br": 2.87, "Tl–Br": 3.22}, "neighbours": {"Tl1": "6 Br (2 at 3.25 and 4 at 3.30 Å) [TlBr₆ octahedron, angles 76 to 104°]", "Tl2": "6 Br (2 at 3.22, 2 at 3.29 and 2 at 3.38 Å) [TlBr₆ octahedron, angles 74 to 107°]", "Pu": "6 Br at 2.87 to 3.00 Å [PuBr₆ octahedron, angles 82 to 99°]", "Br1": "1 Pu at 2.90 Å and 3 Tl (1 at 3.25 and 2 at 3.29 Å)", "Br2": "1 Pu at 2.87 Å and 2 Tl at 3.22 Å", "Br3": "2 Pu at 2.98 and 3.00 Å (98° apart) and 2 Tl at 3.30 and 3.38 Å"}, "lowest_mixture_of_other_formulas": [{"formula": "Tl2PuBr5", "space_group": "Pnma", "share_of_atoms": 0.739, "formation_energy_eV_per_atom": -1.49, "structure_is_from": "Alexandria"}, {"formula": "Pu2Br5", "space_group": "P2_1/m", "share_of_atoms": 0.215, "formation_energy_eV_per_atom": -1.935, "structure_is_by_analogy": true}, {"formula": "Tl", "share_of_atoms": 0.046}], "energy_above_that_mixture_meV_per_atom": 100}, "structure": {"cell": {"a": 16.618, "b": 9.023, "c": 6.667, "beta": 110.17}, "sites": [["Tl", "2a", 0, 0, 0], ["Tl", "4h", 0, 0.2702, 0.5], ["Pu", "4i", 0.2505, 0, 0.5032], ["Br", "4i", 0.1317, 0, 0.7363], ["Br", "4i", 0.354, 0, 0.236], ["Br", "8j", 0.145, 0.2497, 0.2489]], "relaxed_in": "r²SCAN+rVV10", "before_relaxation": {"source": "a calculated one from the Alexandria database", "space_group": "C2/m", "cell": {"a": 16.486, "b": 8.949, "c": 7.463, "beta": 107.07}, "sites": [["Tl", "2a", 0, 0, 0], ["Tl", "4h", 0, 0.2601, 0.5], ["Pu", "4i", 0.2518, 0, 0.5135], ["Br", "4i", 0.1338, 0, 0.7403], ["Br", "4i", 0.3608, 0, 0.2746], ["Br", "8j", 0.1497, 0.241, 0.2734]]}}, "notes_on_the_results": {"notes": ["The states at the Fermi level are averaged over about 0.1 eV. Its bands overlap so little that this average may be what gives it most of them, so they and the Sommerfeld coefficient are only rough.", "Through its 6 Br, Tl1 shares edges with 4 Tl and 2 Pu, and corners with 6 Pu. Through its 6 Br, Tl2 shares edges with 4 Tl and 4 Pu. Through its 6 Br, Pu shares edges with 5 Tl and 2 Pu, and corners with 3 Tl.", "The formation energy is relative to hcp Tl, distorted δ-Pu (not its usual form, antiferromagnetic in r²SCAN+rVV10, unlike the real metal) and solid Br₂.", "The magnetic order is undecided, since the lowest states are too close to rank with confidence.", "Any gap is under 0.05 eV, as the valence and conduction bands touch or nearly do. They are at most 0.01 eV apart. DFT can miss strong correlation in the 5f bands of plutonium, so the real states at the Fermi level may be quite different."]}, "run_times": {"relaxation_and_ground_state": ["The learned potential PET-OMat, first guess at the structure, which DFT may not use (13 atoms): 17 s on 4 vCPUs (AMD EPYC).", "r²SCAN+rVV10 single point, 23 runs (spin-polarised): from 28 s (13 atoms, 60 k-points, light settings) to 4.7 min (26 atoms, 32 k-points, light settings) on 16 vCPUs, summing to 32 min.", "r²SCAN+rVV10 relaxation, 5 runs (spin-polarised): from 87 s (13 atoms, 80 k-points, 2 steps) to 9.3 min (13 atoms, 75 k-points, 21 steps) on 16 vCPUs, summing to 28 min.", "r²SCAN+rVV10 single point with band energies, 2 runs (13 atoms, 216 k-points, spin-polarised): 2.5 min (bands at 142 k-points) and 3.3 min (bands at 5 k-points) on 16 vCPUs (Intel Xeon).", "r²SCAN+rVV10 single point with density of states (13 atoms, 48 k-points, 384-point k-mesh for the density of states, spin-polarised): 59 s on 16 vCPUs (AMD EPYC).", "r²SCAN+rVV10+SOC single point with density of states (13 atoms, 48 k-points, 384-point k-mesh for the density of states): 16 min on 16 vCPUs (Intel Xeon).", "Together these used 22 vCPU-hours."]}}